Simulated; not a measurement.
{"formula": "Mg4Ga5Sn", "space_group": "P4/mmm", "property": "plasma frequency and Fermi velocity", "method": {"name": "r²SCAN", "program": "The DFT code and BoltzTraP2 26.3.1", "known_error": "In our tests on 28 metals, its plasma frequencies missed the measured ones by 13% in the median and were mostly too high, most of all in the magnets Fe and FeSn, at 1.7 and 2.6 times the measured."}, "notes": ["BoltzTraP2 interpolated the bands from 1771 irreducible k-points. The sums over the Fermi surface are at 300 K, without spin–orbit coupling. The plasma frequency is Drude's, unscreened. All electrons are taken to have one mean free path λ, which isn't calculated. Correlations that make electrons heavier are left out."], "caution": "The crystal's structure or ground state is in some doubt; see the notes after the results.", "values": {"plasma_frequency_eV": 8.0, "rms_fermi_velocity_1e5_m_per_s": 11.6, "resistivity_times_mean_free_path_1e-16_ohm_m2": 9.46, "lowest_plasma_frequency_eV": 6.81, "highest_plasma_frequency_eV": 8.53, "resistivity_times_mean_free_path_along_best_axis_1e-16_ohm_m2": 8.61, "resistivity_times_mean_free_path_along_worst_axis_1e-16_ohm_m2": 11.8}, "structure": {"cell": {"a": 3.116, "c": 20.044}, "sites": [["Mg", "2g", 0, 0, 0.0966], ["Mg", "2g", 0, 0, 0.2885], ["Ga", "1c", 0.5, 0.5, 0], ["Ga", "2h", 0.5, 0.5, 0.193], ["Ga", "2h", 0.5, 0.5, 0.387], ["Sn", "1b", 0, 0, 0.5]], "relaxed_in": "r²SCAN", "starting_structure": "a calculated one from the Alexandria database"}, "ground_state": {"method": "r²SCAN", "program": "dft", "energy_above_hull_meV_per_atom": 132, "magnetic_order": "none"}, "notes_on_the_results": {"notes": ["The plasma frequency is 8.53 eV in the ab plane and 6.81 along c, with a root mean square of 8.00. On their own k-mesh, these sums have 0.35 states per eV and atom at the Fermi level.", "The resistivity times λ is 8.61 × 10⁻¹⁶ Ω m² in the ab plane and 11.8 along c, with a harmonic mean of 9.46.", "The remaining notes are on the crystal's structure and ground state.", "The crystal's relaxation moved far from the starting structure."]}, "run_times": {"this_property": ["r²SCAN single point with band energies (10 atoms, 242 k-points, bands at 63 k-points): 19 s on 4 vCPUs (AMD EPYC).", "r²SCAN single point with band energies, 8 runs (10 atoms, 242 k-points): from 9 s (bands at 135 k-points) to 38 s (bands at 1,771 k-points) on 16 vCPUs, summing to 2.4 min.", "BoltzTraP2, band interpolation and Boltzmann transport, 5 runs (10 atoms, 10 bands): from 16 s (288 irreducible k-points) to 44 s (1,771 irreducible k-points) on 4 vCPUs (AMD EPYC), summing to 2.3 min.", "Together these used 48 vCPU-minutes."]}}